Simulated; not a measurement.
{"formula": "La3MnAl3Ge2", "space_group": "P-62m", "property": "plasma frequency and Fermi velocity", "method": {"name": "r²SCAN", "program": "The DFT code and BoltzTraP2 26.3.1", "known_error": "In our tests on 28 metals, its plasma frequencies missed the measured ones by 13% in the median and were mostly too high, most of all in the magnets Fe and FeSn, at 1.7 and 2.6 times the measured."}, "notes": ["BoltzTraP2 interpolated the bands from 126 irreducible k-points. The sums over the Fermi surface are at 300 K, without spin–orbit coupling. The plasma frequency is Drude's, unscreened. All electrons are taken to have one mean free path λ, which isn't calculated. Correlations that make electrons heavier are left out.", "These are the figures of the magnetic order that is given, and can change much with that order.", "The remaining notes are on the crystal's structure and ground state.", "r²SCAN can give a metal moments that are too large, or that the real one lacks, and can choose the wrong order."], "values": {"plasma_frequency_eV": 1.75, "rms_fermi_velocity_1e5_m_per_s": 2.47, "resistivity_times_mean_free_path_1e-16_ohm_m2": 42.6, "lowest_plasma_frequency_eV": 1.7, "highest_plasma_frequency_eV": 1.86, "resistivity_times_mean_free_path_along_best_axis_1e-16_ohm_m2": 38.8, "resistivity_times_mean_free_path_along_worst_axis_1e-16_ohm_m2": 44.8}, "structure": {"cell": {"a": 7.303, "c": 4.442}, "sites": [["La", "3f", 0.4092, 0, 0], ["Mn", "1a", 0, 0, 0], ["Al", "3g", 0.7731, 0, 0.5], ["Ge", "2d", "1/3", "2/3", 0.5]], "relaxed_in": "r²SCAN", "starting_structure": "a calculated one from the Alexandria database"}, "ground_state": {"method": "r²SCAN", "program": "dft", "energy_above_hull_meV_per_atom": 35, "magnetic_order": "antiferromagnetic"}, "notes_on_the_results": {"notes": ["The plasma frequency is 1.70 eV in the ab plane and 1.86 along c, with a root mean square of 1.75. On their own k-mesh, these sums have 0.44 states per eV and atom at the Fermi level.", "The resistivity times λ is 44.8 × 10⁻¹⁶ Ω m² in the ab plane and 38.8 along c, with a harmonic mean of 42.6."]}, "run_times": {"this_property": ["r²SCAN single point with band energies, 5 runs (18 atoms, 294 k-points, spin-polarised): from 31 s (bands at 32 k-points) to 2.2 min (bands at 320 k-points) on 16 vCPUs (AMD EPYC), summing to 6.9 min.", "BoltzTraP2, band interpolation and Boltzmann transport, 3 runs (18 atoms): from 2 s (12 bands, 32 irreducible k-points) to 4 s (12 bands, 126 irreducible k-points) on 4 vCPUs (AMD EPYC), summing to 9 s.", "Together these used 1.8 vCPU-hours."]}}